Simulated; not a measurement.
{"formula": "Pt3Ga2Sn", "space_group": "P2_1/m", "property": "optical response and colour of a metal", "method": {"name": "r²SCAN", "program": "dft", "known_error": "In our tests on 21 metals, its reflectance near 633 nm missed the measured one by 4 percentage points in the median, but by 19 to 28 in copper, TiN and AuAl₂, and in an earlier test by 38 in VN."}, "notes": ["The spectrum is that of independent particles, without local fields or spin–orbit coupling. The free electrons' damping isn't calculated, but taken as 0.1 eV. The transitions between bands are smeared by 0.1 eV, and their lifetimes, which would smooth peaks and dips, are left out.", "The lowest plasmon is taken as the first energy at which ε₁ rises through zero with an ε₂ under 2, or under 5 if that zero is sharp. The strongest peak of energy loss can lie far higher. Over 8 eV ε₁ often grazes zero, so the plasmon can be many eV wide, and another zero could have counted. Its energy hasn't been tested against measurement."], "structure": {"cell": {"a": 6.434, "b": 4.085, "c": 8.288, "beta": 93.32}, "sites": [["Pt", "2e", 0.1798, 0.25, 0.1835], ["Pt", "2e", 0.2003, 0.25, 0.8417], ["Pt", "2e", 0.2657, 0.25, 0.5129], ["Ga", "2e", 0.8074, 0.25, 0.9837], ["Ga", "2e", 0.9019, 0.25, 0.6245], ["Sn", "2e", 0.5762, 0.25, 0.2911]], "relaxed_in": "r²SCAN", "starting_structure": "a calculated one from the Alexandria database"}, "values": {"unscreened_plasma_energy_of_free_electrons_eV": 5.15, "least_unscreened_plasma_energy_over_polarisations_eV": 3.67, "polarisation_of_plasmon_and_onset": "in the direction in which the crystal conducts best", "lowest_plasmon_eV": 15.68, "interband_onset_eV": null, "reflectance_percent": {"450 nm": 49, "550 nm": 50, "633 nm": 52, "650 nm": 53}, "permittivity_at_633_nm": {"ε1": -2.9, "ε2": 10}, "interband_ε2": {"0.5 eV": 60, "0.75 eV": 51, "1 eV": 37, "1.25 eV": 25, "1.5 eV": 18, "2 eV": 10, "3 eV": 12, "5 eV": 8.2}, "plasmonic_quality_−ε1/ε2_at_633_nm": 0.28, "colour_CIELAB": {"L*": 76, "a*": 1, "b*": 1, "C*": 1}, "sunlight_absorbed_by_an_opaque_piece_percent": 40, "daylight_through_a_10_nm_film_percent": 32, "width_of_hyperbolic_range_eV": 0.0, "absorption_of_a_small_sphere_in_water_um2_per_um3": {"400 to 700 nm": 16, "700 to 1350 nm": 5.9}, "mean_interband_ε2_from_800_to_2500_nm": 37}, "ground_state": {"method": "r²SCAN", "program": "dft", "energy_above_hull_meV_per_atom": 84, "magnetic_order": "none"}, "notes_on_the_results": {"notes": ["A reflectance is a flat surface's at normal incidence, and the colour is that of its mirror reflection in daylight. They and ε are means over polarisations. The film is free-standing, and the sunlight is AM1.5G. The sphere is far smaller than the wavelength, and a value for a range is a mean over photon energy.", "The crystal is so anisotropic that the film is calculated from the whole tensor of ε, and not from its mean. The film's value is the daylight that passes through flat grains which are much wider than the wavelength, averaged over all their orientations, for unpolarised light that falls face on. A single crystal 10 nm thick would pass 26 to 37%, depending on its orientation. A film whose grains are far smaller than its thickness would pass 32%, by Bruggeman's effective medium. We haven't tested either model of the grains against a measured film, and grains of a size between them can give a value outside both.", "The free electrons' plasma energy is 5.15 eV (6.8 along b, 4.5 nearly perpendicular to the bc plane and 3.7 at 4° from c). The plasmon is given for light polarised in the direction in which the crystal conducts best. With the transitions between bands, the lowest plasmon lies at 15.68 eV, where that polarisation's ε₁ rises through zero and ε₂, with the free electrons' part, is 1.3.", "Up to 8 eV, the mean ε₂ of the transitions between bands has a local peak of 13 at 3.6 eV. For light polarised in the direction in which the crystal conducts best, the ε₂ of the transitions between bands is already over 1 at 0.3 eV, the lowest energy that is looked at, so no onset is given. A clear window, in which it stays under 1 just above the plasmon, is looked for only where the plasmon lies under 5 eV.", "At 633 nm, by axis, ε is −17 + 11i along b, 0.70 + 12i at 22° from a and 7.4 + 8.8i at 18° from c. Depending on the polarisation, the reflectance runs from 34 to 79%, a contrast of 45 points.", "The absorption of a small sphere of it in water has no strong, clear peak between 0.5 and 5 eV, but rises to 60 μm² per μm³ by 5 eV. The sphere's plasmon needs ε₁ near −3.5 and a small ε₂.", "From 1.26 eV to 4.40 eV, ε₁ is negative for one polarisation and positive for another. But to count as hyperbolic it has to be larger in size than ε₂ in both, and no such range is 0.05 eV wide. Within that stretch it comes nearest at 2.20 eV, where ε is −11 + 9.7i along b and 9.9 + 10i at 17° from c."]}, "run_times": {"this_property": ["r²SCAN single point with independent-particle optics (12 atoms, 280 k-points, 140-point k-mesh for the optics, 190 bands, k·p interpolation between the k-points): 84 s on 16 vCPUs (Intel Xeon)."]}}